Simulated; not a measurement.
{"formula": "LaScMnGe2", "space_group": "I-4m2", "property": "magnetic moments under pressure", "method": {"name": "r²SCAN, from cells of slightly less and more volume with the shape and atoms relaxed, at 0 K", "program": "dft", "known_error": "In our tests of r²SCAN on three strongly magnetic metals, the net moment's fall with pressure was within 12% of the measured one in two of them, but three times too small in YFe₂, and in 29 crystals whose d ln m/d ln V was 1 or more, another meta-GGA found no magnetic order in half, and typically differed by a factor of two in the rest."}, "notes": ["The remaining notes are on the crystal's structure and ground state.", "r²SCAN can give a metal moments that are too large, or that the real one lacks, and can choose the wrong order."], "values": {"log_moment_slope_with_log_volume": 0.38, "hydrostatic_bulk_modulus_GPa": 76.8}, "structure": {"cell": {"a": 4.31, "c": 11.728}, "sites": [["La", "2a", 0, 0, 0], ["Sc", "2c", 0, 0.5, 0.25], ["Mn", "2d", 0, 0.5, 0.75], ["Ge", "4e", 0, 0, 0.3886]], "relaxed_in": "r²SCAN", "starting_structure": "a calculated one from the Alexandria database"}, "ground_state": {"method": "r²SCAN", "program": "dft", "energy_above_hull_meV_per_atom": 33, "magnetic_order": "antiferromagnetic"}, "notes_on_the_results": {"notes": ["With 2% less and more volume (steps of 0.02 in ln V), and the shape and atoms relaxed, in the same magnetic order, the pressure changes by +1.60 and −1.47 GPa, which is a bulk modulus of 76.8 GPa. Each 1% of volume changes a by 0.33% and c by 0.34%.", "The integral of the spin density's size, which is 0.97 μB per atom, changes by −0.78% when squeezed and by +0.74% when stretched, so d ln m/d ln V is 0.38."]}, "run_times": {"this_property": ["r²SCAN relaxation in a fixed cell, 5 runs (10 atoms, 384 k-points, spin-polarised): from 24 s to 43 s (both of those: 3 steps) on 16 vCPUs, summing to 2.5 min."]}}